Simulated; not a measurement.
{"formula": "LaZrTiIr2", "space_group": "I-4m2", "property": "orbital make-up of the electronic states", "method": {"name": "r²SCAN, with Löwdin's projections of the states", "program": "our DFT code", "known_error": "In our tests on 61 crystals, our DFT code and VASP agreed within 0.05 eV on a centre and 1 point on a share nine times in ten, but another choice of orbitals often changes a share by 10 to 60% of itself, and typically moves a centre by 0.1 eV, or by 0.3 for an early metal's d and 0.7 for a metal's p."}, "notes": ["Our DFT code projects the states on free atoms' orbitals, made orthogonal by Löwdin's method, and our own script averages over energy, so counts and shares are approximate.", "A shell's centre is the mean energy of the middle 80% of its filled states, over all its element's atoms, and its marks are the means around their 10% and 90% points. Its count includes its share of the bonds, so a formally empty shell has one too.", "Energies are from the Fermi level, and states are counted down to −12 eV, or −17 for La 5d, Zr 4d and Ti 3d. A shell may have gaps between its marks, so its centre is a mean and needn't be a level. Weight in a distant band can pull a mark far out, and the centre too.", "Densities of states are of both spins, and are converged to about 5%, except beside narrow peaks and in dips. Those at the Fermi level are averaged over about 0.1 eV, so beside a steep edge they take in its tail.", "The rest of the states lies in shells that aren't named, such as most elements' outer s, or in no orbital, as between the atoms. Most metals' empty p shells aren't projected on, so their neighbours' counts and shares take in part of that weight.", "The d shell of La is wide enough to take in part of the neighbours' states, so its weight in the filled states and at the Fermi level can be too high.", "The f shell of La is empty in the free atom, so its count is mixed in from other states, and its weight in the filled states and at the Fermi level depends much on the projection.", "These states are calculated without spin–orbit coupling, which would split Ir 5d."], "values": {"filled_shells": {"La 5d": {"electrons_per_atom": 2.2, "centre_eV": -2.23, "lower_mark_eV": -4.5, "upper_mark_eV": -0.2}, "La 4f": {"electrons_per_atom": 0.2, "centre_eV": -1.98, "lower_mark_eV": -3.8, "upper_mark_eV": -0.2}, "Zr 4d": {"electrons_per_atom": 3.1, "centre_eV": -2.53, "lower_mark_eV": -4.2, "upper_mark_eV": -0.3}, "Ti 3d": {"electrons_per_atom": 2.8, "centre_eV": -1.95, "lower_mark_eV": -3.8, "upper_mark_eV": -0.2}, "Ir 5d": {"electrons_per_atom": 8.0, "centre_eV": -3.11, "lower_mark_eV": -4.1, "upper_mark_eV": -1.8}}, "states_at_the_fermi_level_per_eV_per_atom": 0.8, "mean_states_per_eV_per_atom_in_ranges_from_the_fermi_level": {"−1.5 to 0 eV": 0.69, "−0.3 to 0 eV": 0.95, "0 to 0.3 eV": 0.73, "0 to 1.5 eV": 0.92}, "shares_at_the_fermi_level_percent": {"Ti 3d": 27, "La 5d": 25, "Zr 4d": 21, "Ir 5d": 11, "La 4f": 2, "the rest": 15}, "states_at_the_fermi_level_per_eV_per_atom_of_its_element": {"La 5d": 1.02, "La 4f": 0.075, "Zr 4d": 0.82, "Ti 3d": 1.07, "Ir 5d": 0.21}}, "structure": {"cell": {"a": 4.434, "c": 10.921}, "sites": [["La", "2a", 0, 0, 0], ["Zr", "2c", 0, 0.5, 0.25], ["Ti", "2d", 0, 0.5, 0.75], ["Ir", "4e", 0, 0, 0.379]], "relaxed_in": "r²SCAN", "starting_structure": "a calculated one from the Alexandria database"}, "ground_state": {"method": "r²SCAN", "program": "our DFT code", "energy_above_hull_meV_per_atom": 23, "magnetic_order": "none"}, "notes_on_the_results": {"notes": ["Within 1.5 eV of the Fermi level the density of states, per eV and atom and averaged over about 0.1 eV, is highest (1.98) at the upper end of that range. Within 1.5 eV of the Fermi level it is lowest (0.44) at −0.65 eV."]}, "run_times": {"this_property": ["Our DFT code, r²SCAN single point with density of states (5 atoms, 9×9×9 k-mesh, 16×16×16 k-mesh for the density of states): 54 s on 4 vCPUs (AMD EPYC)."]}}